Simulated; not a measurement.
{"material": "amorphous Zr₀.₈Sc₀.₂O₁.₉ on Ge", "family": "amorphous insulators on silicon, germanium and other cubic channels", "design": {"channel": "Ge", "host": "Zr", "guest": "Sc", "share": 0.2, "nitrogen": 0}, "what": "one periodic stack of amorphous Zr₀.₈Sc₀.₂O₁.₉ and Ge(001), with two interfaces", "formula": "Sc8Zr32Ge88O92", "method": "A stack is periodic, with two abrupt interfaces on Ge(001), and has no native oxide, interlayer, hydrogen or fixed charge. The insulator has just enough extra anions to take the electrons of the faces' cut bonds. The insulator was melted and quenched between the faces by the learned potential PET-MAD, with every mass set to 25 u, under restraints that keep the channel whole, its back bonds free of anions, the anions apart and the film unpolarised. Then r²SCAN relaxed it for up to about eight steps at one k-point, with the channel's inner planes held, and lined up the two sides by the potentials at their atoms. The insulator's edges are medians over 6 cells of the glass alone, which PET-MAD quenched and r²SCAN relaxed. They are from PBE0 with 1/ε∞ of exact exchange, in one snapshot of PET-MAD's zero-point and 300 K vibrations. The channel's edges are HSE06's at r²SCAN's lattice, with the valence edge raised as spin–orbit coupling raises r²SCAN's. The code is our DFT code, but for the channel's lattice and spin–orbit shift and the glass's ε∞, which are VASP's.", "check_against_measurements": {"summary": "This method failed its check, against internal photoemission from one group on 12 channels and photoemission from seven groups on silicon. Between channels, a change in the insulator's conduction edge over the channel's valence edge was 0.68 eV off (root mean square), where 0.5 was allowed and predicting no change gives 0.70. A change of insulator was 0.69 eV off for electrons, against 0.64, and 0.87 for holes, against 0.92. Without silica, both were about twice as far off as predicting no change. Against internal photoemission, the conduction edges of insulators other than silica lay 0.5 eV too low on silicon, on average, and 0.5 eV too high on germanium. Barriers for holes were 0.7 eV too high on average, and Al₂O₃'s and HfO₂'s on silicon 0.9 to 2.3 eV too high. Nine of the alloy channels weren't compared, SiGe among them. The channel's gap, which the barrier for electrons subtracts, is unchecked, as are the density, the permittivity and the bonds.", "properties": {}}, "caveats": ["The potential feels no long-range field, and it sets where the ions near the interface end up, and so the interface's dipole. Melting eight pairs again in r²SCAN moved their mean barriers by up to 0.7 eV, and the standard errors leave that out.", "A stack has a gap if r²SCAN gives it over 0.3 eV at its one k-point. The others are averaged in, and the mean is unsound if they are the majority.", "By our own rule, a cell is partly crystallised if its cations' strongest Bragg peak is over half a perfect crystal's. Glassy ones have 0.15 to 0.4 of it, and some lie between.", "The hybrid's gaps of these glasses can miss those of real films by about 2 eV either way. Silica's is 9.9 eV against a measured 8.9 (Afanas'ev and Stesmans, 2000)."], "this_stack": {"electron_barrier_ev": 2.597, "hole_barrier_ev": 2.511, "r2scan_gap_at_one_k_point_ev": 0.765}, "mean_of_all_stacks": {"electron_barrier_ev": 2.372, "hole_barrier_ev": 2.735, "percent_with_a_gap": 100.0}, "partly_crystallised": false, "strongest_bragg_peak_of_the_cations": 0.267, "mean_atom_of_the_channel_faces": {"bonds_to_insulator_anions": 2.0, "bonds_to_insulator_cations": 0.0, "bonds_along_the_face": 0.0, "share_with_under_four_bonds": 0.0}, "largest_force_left_ev_angstrom": 0.164, "quench_ps": 14.1, "structure_from_learned_potential": {"lattice_angstrom": [[11.361, 0.0, 0.0], [0.0, 11.361, 0.0], [0.0, 0.0, 30.03]], "sites_fractional": [["Ge", 0.9581, 0.0008, 0.473], ["Ge", 0.2846, 0.2387, 0.481], ["Ge", 0.0537, 0.5096, 0.4796], ["Ge", 0.2289, 0.7576, 0.4763], ["Ge", 0.547, 0.0173, 0.4688], ["Ge", 0.7346, 0.2437, 0.4646], ["Ge", 0.4772, 0.4669, 0.4804], ["Ge", 0.7792, 0.7741, 0.4692], ["Ge", 0.1486, 0.3653, 0.4293], ["Ge", 0.3866, 0.1166, 0.4269], ["Ge", 0.1095, 0.8853, 0.4284], ["Ge", 0.3774, 0.6287, 0.4339], ["Ge", 0.6164, 0.3829, 0.4246], ["Ge", 0.87, 0.131, 0.4188], ["Ge", 0.6386, 0.8732, 0.4199], ["Ge", 0.8942, 0.6176, 0.4322], ["Ge", 0.0082, 0.2565, 0.3795], ["Ge", 0.2488, 0.9999, 0.3811], ["Ge", 0.0002, 0.7488, 0.3798], ["Ge", 0.2573, 0.5035, 0.381], ["Ge", 0.499, 0.2498, 0.3781], ["Ge", 0.7527, 0.0023, 0.3739], ["Ge", 0.4993, 0.7476, 0.3806], ["Ge", 0.7544, 0.5054, 0.3816], ["Ge", 0.125, 0.125, 0.331], ["Ge", 0.375, 0.375, 0.331], ["Ge", 0.125, 0.625, 0.331], ["Ge", 0.375, 0.875, 0.331], ["Ge", 0.625, 0.125, 0.331], ["Ge", 0.875, 0.375, 0.331], ["Ge", 0.625, 0.625, 0.331], ["Ge", 0.875, 0.875, 0.331], ["Ge", 0.0, 0.0, 0.2837], ["Ge", 0.25, 0.25, 0.2837], ["Ge", 0.0, 0.5, 0.2837], ["Ge", 0.25, 0.75, 0.2837], ["Ge", 0.5, 0.0, 0.2837], ["Ge", 0.75, 0.25, 0.2837], ["Ge", 0.5, 0.5, 0.2837], ["Ge", 0.75, 0.75, 0.2837], ["Ge", 0.125, 0.375, 0.2364], ["Ge", 0.375, 0.125, 0.2364], ["Ge", 0.125, 0.875, 0.2364], ["Ge", 0.375, 0.625, 0.2364], ["Ge", 0.625, 0.375, 0.2364], ["Ge", 0.875, 0.125, 0.2364], ["Ge", 0.625, 0.875, 0.2364], ["Ge", 0.875, 0.625, 0.2364], ["Ge", 0.0, 0.25, 0.1892], ["Ge", 0.25, 0.0, 0.1892], ["Ge", 0.0, 0.75, 0.1892], ["Ge", 0.25, 0.5, 0.1892], ["Ge", 0.5, 0.25, 0.1892], ["Ge", 0.75, 0.0, 0.1892], ["Ge", 0.5, 0.75, 0.1892], ["Ge", 0.75, 0.5, 0.1892], ["Ge", 0.125, 0.125, 0.1419], ["Ge", 0.375, 0.375, 0.1419], ["Ge", 0.125, 0.625, 0.1419], ["Ge", 0.375, 0.875, 0.1419], ["Ge", 0.625, 0.125, 0.1419], ["Ge", 0.875, 0.375, 0.1419], ["Ge", 0.625, 0.625, 0.1419], ["Ge", 0.875, 0.875, 0.1419], ["Ge", 0.9996, 0.0101, 0.0925], ["Ge", 0.245, 0.2488, 0.091], ["Ge", 0.9968, 0.5066, 0.0927], ["Ge", 0.2474, 0.7514, 0.0924], ["Ge", 0.4908, 0.0096, 0.0947], ["Ge", 0.7493, 0.2515, 0.092], ["Ge", 0.5007, 0.4994, 0.095], ["Ge", 0.7456, 0.7547, 0.0955], ["Ge", 0.1268, 0.3868, 0.0446], ["Ge", 0.3647, 0.1185, 0.0408], ["Ge", 0.1276, 0.8879, 0.0454], ["Ge", 0.3802, 0.6238, 0.0475], ["Ge", 0.6157, 0.3736, 0.0455], ["Ge", 0.8891, 0.1476, 0.0417], ["Ge", 0.6205, 0.8865, 0.0521], ["Ge", 0.8734, 0.6415, 0.0464], ["Ge", 0.9817, 0.3099, 0.9897], ["Ge", 0.2627, 0.9704, 0.9865], ["Ge", 0.9853, 0.7858, 0.9986], ["Ge", 0.2727, 0.4909, 0.9978], ["Ge", 0.4722, 0.2657, 0.9974], ["Ge", 0.7724, 0.9913, 0.0089], ["Ge", 0.486, 0.7717, 0.0037], ["Ge", 0.7437, 0.509, 0.0043], ["Sc", 0.1246, 0.467, 0.9018], ["O", 0.8113, 0.5447, 0.5807], ["Zr", 0.7299, 0.7265, 0.8278], ["O", 0.0469, 0.8839, 0.8598], ["Zr", 0.7879, 0.4645, 0.7987], ["O", 0.3566, 0.8375, 0.9765], ["O", 0.2312, 0.3297, 0.8898], ["O", 0.9607, 0.1892, 0.6959], ["O", 0.1507, 0.9731, 0.786], ["O", 0.2412, 0.8341, 0.5289], ["O", 0.3597, 0.1375, 0.6833], ["Zr", 0.9737, 0.7232, 0.8874], ["O", 0.9885, 0.7341, 0.6758], ["Zr", 0.3039, 0.9896, 0.7362], ["O", 0.6223, 0.1695, 0.6815], ["O", 0.1448, 0.6336, 0.5032], ["O", 0.0227, 0.7713, 0.5919], ["O", 0.9504, 0.5071, 0.7591], ["Zr", 0.0734, 0.8752, 0.6491], ["O", 0.2202, 0.5616, 0.9498], ["O", 0.6041, 0.9879, 0.8841], ["Zr", 0.4639, 0.1758, 0.805], ["O", 0.2589, 0.3859, 0.5968], ["O", 0.2296, 0.8209, 0.623], ["Zr", 0.911, 0.2005, 0.8233], ["O", 0.0763, 0.7264, 0.7652], ["Sc", 0.0685, 0.1117, 0.745], ["O", 0.3581, 0.3662, 0.9789], ["O", 0.7126, 0.418, 0.6989], ["O", 0.0526, 0.2798, 0.7717], ["O", 0.6554, 0.1332, 0.779], ["O", 0.9214, 0.7017, 0.8231], ["O", 0.1117, 0.0279, 0.607], ["O", 0.6473, 0.9171, 0.712], ["O", 0.8719, 0.425, 0.9888], ["O", 0.4468, 0.0305, 0.7689], ["O", 0.8552, 0.8511, 0.7365], ["O", 0.1441, 0.3382, 0.6832], ["O", 0.3744, 0.359, 0.5006], ["Sc", 0.9591, 0.2617, 0.534], ["O", 0.3646, 0.8211, 0.767], ["O", 0.5499, 0.2221, 0.8606], ["O", 0.1324, 0.9904, 0.6984], ["O", 0.4714, 0.2932, 0.7488], ["Zr", 0.7283, 0.9713, 0.7705], ["O", 0.9024, 0.9618, 0.6479], ["O", 0.6442, 0.9627, 0.6219], ["O", 0.964, 0.5559, 0.9093], ["O", 0.8705, 0.3663, 0.8483], ["Zr", 0.3098, 0.3044, 0.7108], ["O", 0.2498, 0.1746, 0.7579], ["O", 0.3999, 0.8976, 0.6862], ["O", 0.3254, 0.6209, 0.8063], ["Zr", 0.6634, 0.8796, 0.564], ["O", 0.6246, 0.4103, 0.7865], ["O", 0.7365, 0.5493, 0.8618], ["O", 0.7069, 0.5396, 0.948], ["O", 0.8056, 0.3, 0.511], ["Zr", 0.2509, 0.7597, 0.9127], ["O", 0.6362, 0.1373, 0.4862], ["O", 0.7768, 0.6631, 0.6793], ["O", 0.5018, 0.2048, 0.9452], ["O", 0.8051, 0.1279, 0.8645], ["Zr", 0.5093, 0.7986, 0.7284], ["Zr", 0.5683, 0.5918, 0.901], ["Sc", 0.9068, 0.6731, 0.7346], ["Sc", 0.9828, 0.1179, 0.6375], ["O", 0.9975, 0.0976, 0.5152], ["O", 0.5485, 0.9466, 0.52], ["O", 0.7759, 0.7707, 0.6034], ["Zr", 0.6725, 0.8694, 0.9206], ["O", 0.3169, 0.136, 0.8443], ["O", 0.397, 0.6805, 0.8974], ["Zr", 0.7653, 0.8553, 0.6659], ["O", 0.4879, 0.449, 0.9071], ["O", 0.9175, 0.0525, 0.7775], ["O", 0.4133, 0.4056, 0.6706], ["O", 0.5494, 0.7356, 0.6653], ["O", 0.3426, 0.6456, 0.5969], ["O", 0.4001, 0.9741, 0.5991], ["O", 0.8046, 0.8905, 0.8208], ["O", 0.5301, 0.5981, 0.8296], ["Zr", 0.9921, 0.8739, 0.7963], ["Zr", 0.6536, 0.2737, 0.7329], ["O", 0.9883, 0.2643, 0.5996], ["O", 0.3014, 0.8591, 0.8595], ["Zr", 0.6249, 0.5621, 0.6841], ["Sc", 0.1899, 0.0114, 0.8569], ["Zr", 0.45, 0.4828, 0.7865], ["O", 0.3839, 0.3458, 0.8255], ["O", 0.2552, 0.1435, 0.5252], ["Zr", 0.9666, 0.3625, 0.7188], ["O", 0.0648, 0.7657, 0.9481], ["O", 0.0807, 0.5611, 0.5976], ["Zr", 0.8323, 0.4297, 0.9113], ["O", 0.15, 0.6573, 0.8687], ["O", 0.8504, 0.8987, 0.4973], ["Zr", 0.1571, 0.5882, 0.7978], ["O", 0.5468, 0.7573, 0.5774], ["O", 0.8584, 0.8753, 0.9825], ["O", 0.2644, 0.4363, 0.7605], ["O", 0.5775, 0.7405, 0.9574], ["Zr", 0.2011, 0.2893, 0.8211], ["O", 0.5086, 0.6044, 0.7343], ["O", 0.0065, 0.3342, 0.9324], ["O", 0.5401, 0.4967, 0.5331], ["Zr", 0.0979, 0.3962, 0.6212], ["Zr", 0.4301, 0.4035, 0.6057], ["Zr", 0.4973, 0.1005, 0.6431], ["O", 0.6948, 0.0269, 0.9598], ["Zr", 0.4315, 0.7608, 0.8301], ["Zr", 0.4165, 0.8008, 0.6238], ["O", 0.7463, 0.2901, 0.9318], ["Zr", 0.6548, 0.6033, 0.5672], ["O", 0.5982, 0.8236, 0.7893], ["O", 0.0783, 0.1598, 0.8441], ["O", 0.5918, 0.7671, 0.8716], ["Zr", 0.9201, 0.6342, 0.6219], ["O", 0.0397, 0.4139, 0.5245], ["O", 0.8258, 0.3022, 0.7638], ["Sc", 0.2485, 0.0037, 0.5663], ["O", 0.4825, 0.2382, 0.6032], ["O", 0.7508, 0.627, 0.7711], ["O", 0.7019, 0.7239, 0.5162], ["O", 0.9626, 0.4744, 0.6625], ["Sc", 0.4056, 0.3029, 0.8956], ["O", 0.8057, 0.7743, 0.8971], ["O", 0.1122, 0.4476, 0.8335], ["O", 0.576, 0.5224, 0.6206], ["Zr", 0.6624, 0.153, 0.9044], ["O", 0.2165, 0.966, 0.9306], ["Zr", 0.1837, 0.6934, 0.5753]]}, "structure_after_r2scan": {"lattice_angstrom": [[11.361, 0.0, 0.0], [0.0, 11.361, 0.0], [0.0, 0.0, 30.03]], "sites_fractional": [["Ge", 0.9622, 0.9929, 0.4706], ["Ge", 0.2829, 0.2314, 0.4834], ["Ge", 0.0466, 0.5063, 0.477], ["Ge", 0.2248, 0.7493, 0.4755], ["Ge", 0.53, 0.0113, 0.4622], ["Ge", 0.7249, 0.2238, 0.4685], ["Ge", 0.4725, 0.4648, 0.4824], ["Ge", 0.7675, 0.7764, 0.4702], ["Ge", 0.1466, 0.3604, 0.4303], ["Ge", 0.3798, 0.1216, 0.4241], ["Ge", 0.112, 0.8798, 0.4273], ["Ge", 0.375, 0.624, 0.4345], ["Ge", 0.6156, 0.3749, 0.4288], ["Ge", 0.867, 0.127, 0.4197], ["Ge", 0.6354, 0.8709, 0.418], ["Ge", 0.8841, 0.6178, 0.4338], ["Ge", 0.0048, 0.2543, 0.3793], ["Ge", 0.2471, 0.998, 0.3793], ["Ge", 0.996, 0.7458, 0.3799], ["Ge", 0.2548, 0.4995, 0.3808], ["Ge", 0.4992, 0.2517, 0.3776], ["Ge", 0.7509, 0.0008, 0.3732], ["Ge", 0.4966, 0.744, 0.3796], ["Ge", 0.7503, 0.5003, 0.3823], ["Ge", 0.125, 0.125, 0.331], ["Ge", 0.375, 0.375, 0.331], ["Ge", 0.125, 0.625, 0.331], ["Ge", 0.375, 0.875, 0.331], ["Ge", 0.625, 0.125, 0.331], ["Ge", 0.875, 0.375, 0.331], ["Ge", 0.625, 0.625, 0.331], ["Ge", 0.875, 0.875, 0.331], ["Ge", 0.0, 0.0, 0.2837], ["Ge", 0.25, 0.25, 0.2837], ["Ge", 0.0, 0.5, 0.2837], ["Ge", 0.25, 0.75, 0.2837], ["Ge", 0.5, 0.0, 0.2837], ["Ge", 0.75, 0.25, 0.2837], ["Ge", 0.5, 0.5, 0.2837], ["Ge", 0.75, 0.75, 0.2837], ["Ge", 0.125, 0.375, 0.2364], ["Ge", 0.375, 0.125, 0.2364], ["Ge", 0.125, 0.875, 0.2364], ["Ge", 0.375, 0.625, 0.2364], ["Ge", 0.625, 0.375, 0.2364], ["Ge", 0.875, 0.125, 0.2364], ["Ge", 0.625, 0.875, 0.2364], ["Ge", 0.875, 0.625, 0.2364], ["Ge", 0.0, 0.25, 0.1892], ["Ge", 0.25, 0.0, 0.1892], ["Ge", 0.0, 0.75, 0.1892], ["Ge", 0.25, 0.5, 0.1892], ["Ge", 0.5, 0.25, 0.1892], ["Ge", 0.75, 0.0, 0.1892], ["Ge", 0.5, 0.75, 0.1892], ["Ge", 0.75, 0.5, 0.1892], ["Ge", 0.125, 0.125, 0.1419], ["Ge", 0.375, 0.375, 0.1419], ["Ge", 0.125, 0.625, 0.1419], ["Ge", 0.375, 0.875, 0.1419], ["Ge", 0.625, 0.125, 0.1419], ["Ge", 0.875, 0.375, 0.1419], ["Ge", 0.625, 0.625, 0.1419], ["Ge", 0.875, 0.875, 0.1419], ["Ge", 0.0014, 0.0077, 0.0933], ["Ge", 0.2481, 0.2446, 0.0919], ["Ge", 0.9983, 0.5022, 0.0934], ["Ge", 0.2502, 0.7492, 0.0938], ["Ge", 0.4953, 0.0052, 0.095], ["Ge", 0.751, 0.2495, 0.0924], ["Ge", 0.5026, 0.4964, 0.0951], ["Ge", 0.7474, 0.7515, 0.0952], ["Ge", 0.1261, 0.378, 0.0458], ["Ge", 0.3698, 0.1146, 0.0418], ["Ge", 0.1305, 0.8838, 0.0475], ["Ge", 0.3798, 0.6204, 0.0482], ["Ge", 0.6167, 0.3679, 0.0452], ["Ge", 0.8877, 0.1399, 0.0419], ["Ge", 0.6223, 0.8822, 0.0506], ["Ge", 0.8742, 0.6336, 0.0465], ["Ge", 0.9841, 0.2982, 0.9907], ["Ge", 0.2632, 0.9695, 0.9895], ["Ge", 0.9906, 0.7777, 0.0029], ["Ge", 0.2752, 0.4782, 0.0013], ["Ge", 0.4764, 0.2569, 0.9966], ["Ge", 0.7765, 0.9829, 0.0074], ["Ge", 0.4836, 0.7678, 0.0039], ["Ge", 0.7489, 0.4978, 0.005], ["Sc", 0.1275, 0.4482, 0.9019], ["O", 0.8065, 0.5621, 0.5807], ["Zr", 0.74, 0.7209, 0.8281], ["O", 0.0512, 0.8677, 0.8668], ["Zr", 0.7846, 0.4539, 0.7984], ["O", 0.3519, 0.8335, 0.9772], ["O", 0.2393, 0.3118, 0.8885], ["O", 0.9696, 0.1737, 0.6919], ["O", 0.1507, 0.9581, 0.7924], ["O", 0.2353, 0.8215, 0.5287], ["O", 0.365, 0.1504, 0.6673], ["Zr", 0.9755, 0.7085, 0.8919], ["O", 0.0164, 0.708, 0.6779], ["Zr", 0.2873, 0.9537, 0.7462], ["O", 0.6311, 0.1795, 0.6757], ["O", 0.1388, 0.6265, 0.5027], ["O", 0.0137, 0.7533, 0.5942], ["O", 0.9778, 0.4995, 0.7565], ["Zr", 0.0672, 0.8635, 0.651], ["O", 0.2197, 0.5428, 0.9526], ["O", 0.5983, 0.9719, 0.8839], ["Zr", 0.4669, 0.1537, 0.7984], ["O", 0.2602, 0.3737, 0.5946], ["O", 0.2216, 0.828, 0.6156], ["Zr", 0.9207, 0.1909, 0.8242], ["O", 0.0842, 0.7139, 0.7694], ["Sc", 0.0683, 0.0965, 0.7416], ["O", 0.3641, 0.3605, 0.9811], ["O", 0.7009, 0.425, 0.6999], ["O", 0.0569, 0.2606, 0.7718], ["O", 0.6555, 0.124, 0.7751], ["O", 0.9258, 0.6877, 0.8277], ["O", 0.1049, 0.021, 0.6097], ["O", 0.6648, 0.9228, 0.7124], ["O", 0.8718, 0.4089, 0.9889], ["O", 0.454, 0.0094, 0.7566], ["O", 0.8793, 0.8375, 0.7469], ["O", 0.1462, 0.3299, 0.6824], ["O", 0.371, 0.3546, 0.5011], ["Sc", 0.9579, 0.2505, 0.5308], ["O", 0.3737, 0.8142, 0.7791], ["O", 0.548, 0.1966, 0.8562], ["O", 0.1337, 0.9601, 0.7031], ["O", 0.4727, 0.2771, 0.7446], ["Zr", 0.7479, 0.9651, 0.7723], ["O", 0.8971, 0.9402, 0.648], ["O", 0.6402, 0.9892, 0.6147], ["O", 0.9656, 0.5384, 0.9123], ["O", 0.8744, 0.3563, 0.8469], ["Zr", 0.3161, 0.2881, 0.7046], ["O", 0.253, 0.1515, 0.7528], ["O", 0.362, 0.8537, 0.6941], ["O", 0.3189, 0.6015, 0.8077], ["Zr", 0.5803, 0.8894, 0.5612], ["O", 0.6231, 0.3993, 0.7861], ["O", 0.7364, 0.5348, 0.8612], ["O", 0.7099, 0.5259, 0.9486], ["O", 0.795, 0.274, 0.5162], ["Zr", 0.2499, 0.7205, 0.9191], ["O", 0.6323, 0.1087, 0.4887], ["O", 0.7869, 0.673, 0.6748], ["O", 0.5047, 0.1924, 0.9447], ["O", 0.8028, 0.1165, 0.8604], ["Zr", 0.5161, 0.8191, 0.7327], ["Zr", 0.5722, 0.5704, 0.9009], ["Sc", 0.9212, 0.6704, 0.7342], ["Sc", 0.9656, 0.1045, 0.632], ["O", 0.0024, 0.0865, 0.5139], ["O", 0.4798, 0.9418, 0.5103], ["O", 0.7151, 0.7813, 0.5951], ["Zr", 0.6675, 0.8536, 0.9201], ["O", 0.32, 0.111, 0.8392], ["O", 0.3991, 0.6486, 0.9018], ["Zr", 0.733, 0.8632, 0.6533], ["O", 0.5023, 0.4221, 0.906], ["O", 0.9222, 0.0481, 0.7782], ["O", 0.41, 0.409, 0.6699], ["O", 0.5591, 0.7606, 0.6677], ["O", 0.3177, 0.6268, 0.6076], ["O", 0.4153, 0.956, 0.599], ["O", 0.8152, 0.8843, 0.8264], ["O", 0.5216, 0.5739, 0.8313], ["Zr", 0.9989, 0.8562, 0.8014], ["Zr", 0.6556, 0.2708, 0.7309], ["O", 0.9902, 0.2516, 0.596], ["O", 0.2999, 0.8371, 0.8706], ["Zr", 0.6308, 0.5762, 0.686], ["Sc", 0.1927, 0.9952, 0.8659], ["Zr", 0.4466, 0.4739, 0.784], ["O", 0.3861, 0.3255, 0.821], ["O", 0.2586, 0.1323, 0.5275], ["Zr", 0.9769, 0.3509, 0.7182], ["O", 0.0708, 0.7511, 0.953], ["O", 0.0782, 0.5425, 0.5963], ["Zr", 0.833, 0.4158, 0.9108], ["O", 0.1491, 0.6357, 0.8755], ["O", 0.8601, 0.8881, 0.4937], ["Zr", 0.1551, 0.5547, 0.7906], ["O", 0.4992, 0.7456, 0.5765], ["O", 0.8696, 0.8688, 0.9851], ["O", 0.2631, 0.4279, 0.7573], ["O", 0.5734, 0.7289, 0.9581], ["Zr", 0.2059, 0.2671, 0.8203], ["O", 0.5139, 0.6135, 0.7358], ["O", 0.0102, 0.3168, 0.9335], ["O", 0.5254, 0.5059, 0.5359], ["Zr", 0.1019, 0.3783, 0.619], ["Zr", 0.4265, 0.4238, 0.6048], ["Zr", 0.5117, 0.1269, 0.6329], ["O", 0.7067, 0.0117, 0.956], ["Zr", 0.422, 0.7344, 0.8366], ["Zr", 0.3948, 0.7813, 0.6312], ["O", 0.7481, 0.2742, 0.9293], ["Zr", 0.6484, 0.6212, 0.5677], ["O", 0.6228, 0.8224, 0.788], ["O", 0.0817, 0.1473, 0.8478], ["O", 0.5925, 0.7465, 0.8702], ["Zr", 0.9257, 0.6114, 0.6259], ["O", 0.0251, 0.4086, 0.5208], ["O", 0.8298, 0.3002, 0.7597], ["Sc", 0.2478, 0.9877, 0.5687], ["O", 0.5006, 0.2673, 0.5954], ["O", 0.7636, 0.6153, 0.771], ["O", 0.6646, 0.7451, 0.5132], ["O", 0.9569, 0.4532, 0.6609], ["Sc", 0.4126, 0.2823, 0.8915], ["O", 0.8046, 0.7571, 0.9002], ["O", 0.1174, 0.4275, 0.8337], ["O", 0.5722, 0.5441, 0.623], ["Zr", 0.6631, 0.1368, 0.9016], ["O", 0.213, 0.9985, 0.9364], ["Zr", 0.1714, 0.6838, 0.5745]]}, "definitions": "The barrier for holes is the channel's valence edge less the insulator's, and that for electrons is the insulator's conduction edge less the channel's. By our own rule, the glass's valence edge passes over one filled level for every 20 anions, which in oxides usually puts it 0.2 to 0.7 eV under the highest, and with nitrogen can put it further. Its conduction edge passes over up to as many empty levels that are spread over fewer than ten atoms.", "run_times": ["r²SCAN and HSE06 on the channel's crystal in our DFT code (8 atoms): 44 s on 16 vCPUs (Intel Xeon).", "melt, quench and vibrations of the glass with PET-MAD, 6 runs (87 atoms): 1,671 to 1,768 s each on 4 vCPUs (AMD EPYC).", "r²SCAN relaxation of the glass in our DFT code, 6 runs (87 atoms): 64 to 250 s each on 16 vCPUs (AMD EPYC, Intel Xeon).", "levels of the glass in our DFT code, once with HSE06 and twice with dielectric-dependent PBE0, 6 runs (87 atoms): 143 to 413 s each on 16 vCPUs (AMD EPYC).", "melt and quench of the insulator on the channel with PET-MAD, 10 runs (220 atoms): 572 to 1,287 s each on 16 vCPUs (AMD EPYC, Intel Xeon).", "r²SCAN relaxation of the stack in our DFT code, 10 runs (220 atoms): 162 to 373 s each on 16 vCPUs (AMD EPYC, Intel Xeon)."]}